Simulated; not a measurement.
{"formula": "CsPrS2", "space_group": "R-3m", "property": "point defect", "of": {"defect": "interstitial Cs"}, "method": {"name": "HSE06 supercell at one k-point, with the atoms held where r²SCAN+rVV10 left them after a search in PBEsol, and corrected for its size", "program": "VASP 6.6.1, with our DFT code for the band gap and the permittivities, and pydefect 0.10.1 for the correction"}, "notes": ["Charges from +1 to −1 were calculated, in a supercell of 48 atoms whose images lie 12.0 Å apart. There, at one mean-value k-point, away from Γ, VASP relaxed six defect structures with PBEsol, and then, with r²SCAN+rVV10, the best at each charge that the defect held. A relaxation stops, often at its first step in the second functional, once it is predicted to gain under 4 meV more in the first or 8 meV in the second, and that gain is counted. One that runs out of steps may have up to 50 meV left. The size correction (after Kumagai and Oba) uses a static permittivity of 8.7 to 14.5 by axis.", "Only its likeliest places were calculated, so a lower one may have been missed. Only the nearest neighbours are listed, so longer bonds may be left out.", "The remaining notes are on the crystal's structure and ground state.", "Pr is calculated as trivalent, with its 4f electrons held in the core, so their moment and levels are left out. Its PAW file is pslibrary's, regenerated with an added f projector that was set by agreement with VASP.", "The gap in r²SCAN+rVV10 is usually too narrow, but the 4f levels that are left out, above all Pr's and Tb's, can really lie inside a wide gap, and make the real one narrower still."], "caution": "Some of these results are doubtful; see the notes after them.", "structure": {"cell": {"a": 4.242, "c": 24.194}, "sites": [["Cs", "3a", 0, 0, 0], ["Pr", "3b", 0, 0, 0.5], ["S", "6c", 0, 0, 0.23]], "relaxed_in": "r²SCAN+rVV10", "starting_structure": "a calculated one from the Materials Project"}, "values": {"host_band_gap_eV": 3.01, "stable_charges": [1, 0], "transition_levels": [{"charges": "+1/0", "above_valence_band_eV": 2.96, "below_conduction_band_eV": 0.04, "kind": "shallow donor"}]}, "ground_state": {"method": "r²SCAN+rVV10", "program": "our DFT code", "energy_above_hull_meV_per_atom": 0, "magnetic_order_without_4f_moments": "none"}, "notes_on_the_results": {"notes": ["VASP then ran HSE06 on two of the defect's structures and on the perfect cell, with the atoms held. Those are the states that were stable in r²SCAN or might become so, and the hybrid hasn't tested any other charge. The valence-band top is the perfect cell's highest level, moved by r²SCAN's step from its k-point to the true top, and the gap of 3.0 eV is HSE06's by our DFT code. The 4f electrons of Pr are held in the core, so any band edge, level or trapping that they would bring is left out.", "As the Fermi level rises through the gap, the defect's charge goes from +1 to 0. (+1/0) is shallow: no deeper state of its electron was found, and a hydrogen-like model with a calculated band mass of 0.5 free-electron masses binds it by roughly 0.045 eV. No negative state was found to be stable in the gap.", "Counting from the valence-band top, the study from r²SCAN+rVV10's energies, in the same gap, has (+1/0) shallow, about 0.045 eV from the conduction-band bottom by a hydrogen-like model.", "At a charge of +1, it has 4 S at 3.15 to 3.19 Å, 3 Cs at 3.28 Å and 1 Pr at 3.63 Å, and 3 Cs atoms have moved 0.7 to 0.8 Å away from it.", "In HSE06 some of the charge is in a band at a charge of 0, so that state is left out.", "These further numbers aren't settled. A state at a charge of 0 isn't counted, since some of the charge is in a band. If it is counted, then by HSE06's own states, at +1 and 0, (+1/0) lies 0.02 eV inside the conduction band. The energy of so spread an electron depends on the cell. At its one k-point, the perfect crystal's lowest empty level lies 0.22 eV above the conduction-band bottom, and the electron gains up to 0.09 eV by exchange with itself.", "A shallow level's depth isn't the hybrid's own, since the model takes its mass and permittivity from the study in r²SCAN. HSE06 often makes so wide a gap too narrow, by a few tenths of an eV or, in the widest, by over 2 eV, so levels may lie further from one edge or both than is given, and one just inside the true gap may be missed.", "Another form of this crystal is 3 meV per atom lower, so this one may be unstable to a distortion that this supercell can't hold."], "on_the_method": {"known_error": "This sort of defect wasn't checked systematically, but donors' levels deeper than 0.1 eV were 0.3 eV from measured ones on average, and anion vacancies' 0.5 eV."}}, "run_times": {"this_property": ["Our DFT code, r²SCAN single point, 2 runs (4 atoms): 6 s (81 k-points) and 9 s (392 k-points) on 4 vCPUs (Intel Xeon).", "Our DFT code, r²SCAN single point with band energies, 3 runs (4 atoms): from 6 s (81 k-points, bands at 50 k-points) to 6 s (196 k-points, bands at 4 k-points) on 4 vCPUs (Intel Xeon), summing to 18 s.", "Our DFT code, HSE06 single point with band energies (4 atoms, 81 k-points, bands at 1 k-point): 16 s on 16 vCPUs (Intel Xeon).", "Our DFT code, r²SCAN DFPT Γ-point phonons, permittivity and Born charges with their ground state (4 atoms, 196 k-points, 256-point k-mesh for the field's response in a reduced basis, 672-point k-mesh for the sum of the electric susceptibility): 1.8 min on 16 vCPUs (Intel Xeon).", "pydefect, finite-size charge corrections, 7 runs: 2 to 3 s each on 4 vCPUs, summing to 16 s.", "Its runs, timed or not, include those on the perfect crystal, and the semilocal search for the defect's structures."]}}